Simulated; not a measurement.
{"formula": "SrZn2F6", "space_group": "P-31m", "property": "dielectric response", "method": {"name": "r²SCAN perturbation theory, at 0 K", "program": "dft", "known_error": "In our tests against measurements, in r²SCAN, electronic permittivities of main-group and closed-shell compounds were typically 4% too high (65 crystals), and static ones under 20 were 4% off (85, mostly measured at room temperature)."}, "notes": ["The indices and the reflectance, at normal incidence, hold well below the gap and above the vibrations, and the polarisability is by Clausius and Mossotti's relation. A single permittivity is a mean over directions, and the single index and the reflectance follow from the mean electronic permittivity. The principal indices are listed lowest first, and the birefringence is their spread.", "Tensors have x along a and y in the plane of a and b, and a Born tensor is that of the atom at its site's listed position, with a row for each direction of the field.", "The listed frequencies are harmonic, at Γ and transverse, with each degenerate set given once. Stability away from Γ wasn't calculated.", "The remaining notes are on the crystal's structure and ground state.", "The gap of a halide in r²SCAN is typically 25 to 35% too narrow, by our tests."], "structure": {"cell": {"a": 5.308, "c": 5.215}, "sites": [["Sr", "1a", 0, 0, 0], ["Zn", "2d", "1/3", "2/3", 0.5], ["F", "6k", 0.3648, 0, 0.2853]], "relaxed_in": "r²SCAN", "starting_structure": "a calculated one from the Alexandria database"}, "values": {"static_permittivity": 7.44, "electronic_permittivity": 2.18, "ionic_permittivity": 5.26, "refractive_index": 1.48, "principal_refractive_indices": [1.462, 1.485, 1.485], "birefringence": 0.023, "reflectance_below_the_gap": 0.037, "electronic_polarisability_Å3_per_formula_unit": 8.59, "static_permittivity_tensor": [[7.14, 0, 0], [0, 7.14, 0], [0, 0, 8.05]], "electronic_permittivity_tensor": [[2.2, 0, 0], [0, 2.2, 0], [0, 0, 2.14]], "born_charges_e": [{"site": "Sr", "mean": 2.48, "tensor": [[2.38, 0, 0], [0, 2.38, 0], [0, 0, 2.69]]}, {"site": "Zn", "mean": 2.16, "tensor": [[2.29, 0, 0], [0, 2.29, 0], [0, 0, 1.89]]}, {"site": "F", "mean": -1.13, "tensor": [[-1.08, 0, -0.34], [0, -1.24, 0], [-0.35, 0, -1.08]]}], "infrared_active_frequencies_cm-1": [92, 133, 173, 229, 301, 320, 343], "permittivity_that_each_adds": [1.4, 1.51, 0.47, 0.02, 0.18, 1.13, 0.54], "other_optical_frequencies_cm-1": [115, 126, 203, 228, 252, 351, 409, 415, 450], "highest_polar_longitudinal_frequency_cm-1": 465}, "ground_state": {"method": "r²SCAN", "program": "dft", "energy_above_hull_meV_per_atom": 13, "magnetic_order": "none"}, "notes_on_the_results": {"notes": ["Of the 5.26 that the ions add to the mean permittivity, 1.51 comes from the vibration at 133 cm⁻¹ (kinetic energy 59% Sr and 36% F), 1.40 from that at 92 cm⁻¹ (66% F and 34% Sr) and 1.13 from that at 320 cm⁻¹ (76% F and 24% Zn). The polar vibrations' mean frequency, weighted by what each adds and taken over inverse squares, is 136 cm⁻¹.", "The lowest optical vibration's kinetic energy is 66% F and 34% Sr, and the highest one's 100% F.", "The structure's symmetry forbids piezoelectricity."]}, "run_times": {"this_property": ["r²SCAN DFPT Γ-point phonons, permittivity and Born charges with their ground state (9 atoms, 81 k-points, further k-points of its own for the field's response): 15 s on 16 vCPUs (AMD EPYC)."]}}